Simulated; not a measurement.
{"formula": "C10H10Br6N2O2U", "space_group": "P-1", "property": "spin–orbit splittings at the band edges", "method": {"name": "r²SCAN with spin–orbit coupling", "program": "dft", "known_error": "In our tests on 11 semiconductors with no atom heavier than tellurium, r²SCAN's split-off energies were typically 5% under the measured ones (in Carrier and Wei, arXiv:cond-mat/0403409), while its gaps are usually too narrow, and its spin splittings have had only one test against measurement (Sakano et al., arXiv:1205.3005)."}, "notes": ["The bands, and so the gap, were made self-consistent with spin–orbit coupling, with no atom moved.", "The crystal has an inversion, which with time reversal keeps every level twofold, so no band's spins are split.", "Coordinates of k are in the reciprocal axes of the conventional cell.", "The remaining notes are on the crystal's structure and ground state.", "In a crystal of molecules, the gap in r²SCAN+rVV10 was typically 35 to 45% narrower than by G₀W₀ in our tests.", "With spin–orbit coupling a gap in r²SCAN+rVV10 is usually too narrow, so it needn't be nearer the real one than the gap without."], "structure": {"cell": {"a": 7.086, "b": 7.99, "c": 9.318, "alpha": 90.46, "beta": 105.55, "gamma": 107.79}, "sites": [["N", "2i", 0.454, 0.2464, 0.7884], ["H", "2i", 0.124, 0.2476, 0.4581], ["H", "2i", 0.2516, 0.0413, 0.6333], ["H", "2i", 0.341, 0.5443, 0.0603], ["H", "2i", 0.4528, 0.3199, 0.2195], ["H", "2i", 0.498, 0.8409, 0.1429], ["U", "1a", 0, 0, 0], ["C", "2i", 0.2388, 0.2979, 0.5646], ["C", "2i", 0.3075, 0.1832, 0.6584], ["C", "2i", 0.3257, 0.478, 0.6092], ["C", "2i", 0.4599, 0.5805, 0.1664], ["C", "2i", 0.4771, 0.5405, 0.7451], ["O", "2i", 0.1855, 0.2038, 0.9889], ["Br", "2i", 0.2195, 0.816, 0.8809], ["Br", "2i", 0.2372, 0.9864, 0.2917], ["Br", "2i", 0.2479, 0.6411, 0.4821]], "relaxed_in": "r²SCAN+rVV10", "starting_structure": "a measured one from the Crystallography Open Database"}, "values": {"r²SCAN_gap_without_the_coupling_eV": 2.35, "r²SCAN_gap_with_the_coupling_eV": 2.11, "valence_top_at": "zone-boundary point k = (0.5, 0, −0.5)", "conduction_bottom_at": "zone-boundary point k = (0.5, −0.5, 0)", "valence_spin_splitting_meV": 0, "valence_spin_splitting_coefficient_α_eV_Å": 0, "conduction_spin_splitting_meV": 0, "conduction_spin_splitting_coefficient_α_eV_Å": 0}, "ground_state": {"method": "r²SCAN+rVV10", "program": "dft", "energy_above_hull_meV_per_atom": 193, "magnetic_order": "none"}, "notes_on_the_results": {"notes": ["Without the coupling, neither edge is a threefold level that lies clear of the other bands, so no split-off energy is given."]}, "run_times": {"this_property": ["r²SCAN single point, 2 runs (31 atoms): 8 s (24 k-points) and 31 s (90 k-points) on 16 vCPUs (Intel Xeon).", "r²SCAN single point with band energies, 2 runs (31 atoms, 24 k-points): 14 s (bands at 46 k-points) and 30 s (bands at 94 k-points) on 16 vCPUs (Intel Xeon).", "r²SCAN+SOC single point with band energies (31 atoms, 24 k-points, with a search for the band edges over many further k-points): 59 s on 16 vCPUs (Intel Xeon).", "Together these used 38 vCPU-minutes."]}}